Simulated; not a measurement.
{"formula": "C11H14N2O7S", "space_group": "P2_1", "property": "refractive index and optical absorption", "method": {"name": "r²SCAN+rVV10 by independent particles, moved to HSE06's gap, without excitons, local fields, phonons or spin–orbit coupling", "program": "dft", "known_error": "In our tests on three crystals of molecules or rare-gas atoms the refractive index was 6 to 9% too high, partly because their relaxed cells are denser than the measured ones."}, "notes": ["Local fields, which are strong in a molecule or a molecular ion, would lower the index most along its bonds, and can halve the birefringence, though they hardly changed a carbonate's.", "The onsets rest on HSE06's gap, which is too narrow in such crystals, and leave out excitons, which lower a real edge and so take back much of that error, or reverse it. In our two tests, that gap lay 0.3 and 0.4 eV above the measured edge of absorption.", "Coordinates of k are in the reciprocal axes of the conventional cell.", "The remaining notes are on the crystal's structure and ground state.", "In a crystal of molecules, the gap in r²SCAN+rVV10 was typically 35 to 45% narrower than by G₀W₀ in our tests."], "values": {"refractive_index_at_long_wavelengths": 1.67, "electronic_permittivity": 2.8, "refractive_index_at_589_nm": 1.7, "refractive_index_at_589_nm_by_polarisation": {"at 43° from c": 1.58, "along b": 1.71, "at 43° from a": 1.8}, "birefringence_at_long_wavelengths": 0.188, "birefringence_at_589_nm": 0.213, "abbe_number": 37, "onset_of_direct_absorption_at_1_per_μm_eV": 4.91, "onset_above_band_gap_eV": 0.02, "onset_of_direct_absorption_at_10_per_μm_eV": 4.94, "direct_absorption_at_589_nm_per_μm": 0, "efficiency_of_an_ideal_solar_cell_0.5_μm_thick_by_direct_absorption_percent": 0.0}, "structure": {"cell": {"a": 5.155, "b": 7.095, "c": 17.092, "beta": 89.32}, "sites": [["C", "2a", -0.0087, 0, 0.2379], ["C", "2a", 0.0392, 0.207, 0.2238], ["C", "2a", 0.1942, 0.8288, 0.5342], ["C", "2a", 0.2033, 0.43, 0.0501], ["C", "2a", 0.2168, 0.4501, 0.3001], ["C", "2a", 0.2762, 0.6049, 0.0962], ["C", "2a", 0.3077, 0.2551, 0.1918], ["C", "2a", 0.3426, 0.4605, 0.2187], ["C", "2a", 0.3582, 0.6815, 0.562], ["C", "2a", 0.4289, 0.0501, 0.6173], ["C", "2a", 0.4519, 0.2239, 0.387], ["H", "2a", -0.005, 0.404, 0.0522], ["H", "2a", 0.054, 0.9231, 0.1855], ["H", "2a", 0.1119, 0.7612, 0.8145], ["H", "2a", 0.1085, 0.9496, 0.2868], ["H", "2a", 0.135, 0.5863, 0.3168], ["H", "2a", 0.1314, 0.1175, 0.5442], ["H", "2a", 0.1789, 0.7275, 0.072], ["H", "2a", 0.2692, 0.4407, 0.9893], ["H", "2a", 0.3057, 0.3734, 0.709], ["H", "2a", 0.3238, 0.5381, 0.5436], ["H", "2a", 0.3183, 0.1192, 0.3654], ["H", "2a", 0.4564, 0.1636, 0.2173], ["H", "2a", 0.4863, 0.6301, 0.0935], ["H", "2a", 0.4537, 1.005, 0.78], ["O", "2a", 0.0163, 0.8127, 0.4864], ["O", "2a", 0.0246, 0.3119, 0.2973], ["O", "2a", 0.192, 0.5885, 0.1757], ["O", "2a", 0.2367, 0.0604, 0.0611], ["O", "2a", 0.2773, 0.4722, 0.7475], ["O", "2a", 0.3632, 0.7498, 0.9233], ["O", "2a", 0.458, 0.2103, 0.6433], ["N", "2a", 0.2438, 0.0057, 0.5644], ["N", "2a", 0.4133, 0.4025, 0.3599], ["S", "2a", 0.3594, 0.2302, 0.089]], "relaxed_in": "r²SCAN+rVV10", "starting_structure": "a measured one from the Crystallography Open Database"}, "ground_state": {"method": "r²SCAN+rVV10", "program": "dft", "energy_above_hull_meV_per_atom": 240, "magnetic_order": "none"}, "notes_on_the_results": {"notes": ["Every transition is moved up by 0.91 eV, which makes the least direct gap 4.91 eV, as in HSE06. That is also its band gap, to within 0.02 eV.", "The transition across r²SCAN+rVV10's least direct gap, at a point near k = (0.29, 0, 0.5), is weak: its Kane energy 2|p|²/m is 0.03 eV, as a mean over polarisations. The first transition at that point whose mean Kane energy is 1 eV or more lies 0.13 eV higher. But absorption is strong just above that gap, so the transition across the least direct gap doesn't describe the edge.", "The polarisations' onsets lie close together: their spread, from where one reaches 1 per μm to where all do, is 0.03 eV.", "Up to 12 eV, the mean ε₂, smoothed by 0.1 eV, has peaks of 3.3 at 5.0 eV, 1.6 at 6.1 eV, 2.1 at 7.3 eV and 1.2 at 8.3 eV."]}, "run_times": {"this_property": ["HSE06 single point with band energies (70 atoms, 12 k-points, bands at 9 k-points): 2.2 min on 16 vCPUs (Intel Xeon).", "r²SCAN+rVV10 single point with independent-particle optics (70 atoms, 30 k-points, 275 bands, k·p interpolation between the k-points): 94 s on 16 vCPUs (Intel Xeon).", "r²SCAN+rVV10 single point with independent-particle optics (70 atoms, 30 k-points, 1 k-point for the optics, 102 empty bands): 1.8 min on 16 vCPUs (Intel Xeon).", "Together these used 89 vCPU-minutes."]}}